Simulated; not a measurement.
{"formula": "Ca3Ir4Sn4", "space_group": "I-43m", "property": "electric field gradients and quadrupole couplings", "method": {"name": "r²SCAN", "program": "dft", "known_error": "These runs use's own PAW data, which differ from the ground state's."}, "notes": ["The gradients are for atoms at rest. Vzz is the tensor's principal value of largest size. A coupling is the size of eQVzz/h, for the isotope's tabulated quadrupole moment Q (Stone, IAEA, INDC(NDS)-0833, 2021).", "Spin–orbit coupling is left out, which can move the gradients at and beside Ir and Sn. In our tests it moved some heavy elements' by next to nothing, and Bi's in Bi₂Se₃ by over half."], "caution": "Some of these results are doubtful; see the notes after them.", "structure": {"cell": {"a": 8.005}, "sites": [["Ca", "6b", 0, 0.5, 0.5], ["Ir", "8c", 0.126, 0.126, 0.126], ["Sn", "8c", 0.3075, 0.3075, 0.3075]], "relaxed_in": "r²SCAN", "starting_structure": "a calculated one from the Alexandria database"}, "values": {"sites": {"Ca": {"Vzz_1e21_V_per_m2": -5.49, "asymmetry": 0.0, "isotope": "43Ca", "quadrupole_coupling_size_MHz": 5.42, "highest_NQR_line_MHz": 1.16}, "Ir": {"Vzz_1e21_V_per_m2": -7.22, "asymmetry": 0.0, "Vzz_axis": "along ⟨111⟩ (towards a neighbouring Sn)", "isotope": "191Ir", "quadrupole_coupling_size_MHz": 142, "highest_NQR_line_MHz": 71.2}, "Sn": {"Vzz_1e21_V_per_m2": -23.8, "asymmetry": 0.0}}}, "ground_state": {"method": "r²SCAN", "program": "dft", "energy_above_hull_meV_per_atom": 47, "magnetic_order": "none"}, "notes_on_the_results": {"notes": ["Among the atoms of Ir, Vzz lies along 4 different directions.", "By Löwdin's projections in the DFT code, Ir's d orbitals hold 8.20 electrons, and dxy + dx²−y² − (dxz + dyz)/2 − dz² is +0.08, with z along the axis of Vzz. These counts move charge from anions to cations, so they compare only between sites with like neighbours, and to about 0.03 electron. A positive imbalance makes Vzz more positive, but uneven p orbitals, which aren't counted, often outweigh it.", "The gradient at Ir is less sure than the known error says.", "At Ca and Sn, a coarser mesh of k-points may change the gradient by up to a quarter, or by 0.04 × 10²¹ V/m² where it is small."]}, "run_times": {"this_property": ["r²SCAN single point with electric field gradients (11 atoms, 9×9×9 k-mesh): 48 s on 4 vCPUs (Intel Xeon).", "r²SCAN single point with electric field gradients on a coarser k-mesh as a check (11 atoms, 7×7×7 k-mesh): 12 s on 4 vCPUs (Intel Xeon).", "r²SCAN single point (11 atoms, 7×7×7 k-mesh): 18 s on 4 vCPUs (AMD EPYC).", "Together these used 5.2 vCPU-minutes."]}}